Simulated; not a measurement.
{"formula": "Sc2PSe", "space_group": "R-3m", "property": "electric field gradients and quadrupole couplings", "method": {"name": "r²SCAN", "program": "dft", "known_error": "In our tests on 74 crystals, 83 quadrupole couplings of various elements lay typically 10% from the measured ones, and within 25% four times in five, though small ones can be far off."}, "notes": ["The gradients are for atoms at rest. Vzz is the tensor's principal value of largest size. A coupling is the size of eQVzz/h, for the isotope's tabulated quadrupole moment Q (Stone, IAEA, INDC(NDS)-0833, 2021)."], "caution": "Some of these results are doubtful; see the notes after them.", "structure": {"cell": {"a": 3.789, "c": 18.916}, "sites": [["Sc", "6c", 0, 0, 0.258], ["P", "3a", 0, 0, 0], ["Se", "3b", 0, 0, 0.5]], "relaxed_in": "r²SCAN", "starting_structure": "a calculated one from the Alexandria database"}, "values": {"sites": {"Sc": {"Vzz_1e21_V_per_m2": 0.21, "asymmetry": 0.0, "Vzz_axis": "along c", "isotope": "45Sc", "quadrupole_coupling_size_MHz": 1.1, "highest_NQR_line_MHz": 0.235}, "P": {"Vzz_1e21_V_per_m2": 0.1, "asymmetry": 0.0}, "Se": {"Vzz_1e21_V_per_m2": 1.35, "asymmetry": 0.0}}}, "ground_state": {"method": "r²SCAN", "program": "dft", "energy_above_hull_meV_per_atom": 12, "magnetic_order": "none"}, "notes_on_the_results": {"notes": ["At P and Se, a coarser mesh of k-points may change the gradient by up to a quarter, or by 0.04 × 10²¹ V/m² where it is small.", "The remaining notes are on the crystal's structure and ground state.", "The crystal lies 12 meV per atom above another structure of this formula, one built by analogy with a form of Sc₂AsSe, in space group P6_3/mmc."]}, "run_times": {"this_property": ["r²SCAN single point with electric field gradients (4 atoms, 13,500 k-points): 13 s on 16 vCPUs (AMD EPYC).", "r²SCAN single point with electric field gradients (4 atoms, 5,324 k-points): 18 s on 4 vCPUs (AMD EPYC).", "Together these used 4.7 vCPU-minutes."]}}